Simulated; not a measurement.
{"step": "TaBr2* → TaBr* + Br*", "face": "ε-TaN(10-11)", "about": "Part of a network of reactions for the thermal atomic layer deposition of TaN on itself. The slab was cut from the crystal at rev-vdW-DF2's lattice (a = 5.210, c = 2.913 Å), and is 9.2 Å thick, with its lowest 58% of atoms held and N outermost. In rev-vdW-DF2 it had the lowest surface energy of 12 endings with the film's own formula, of 4 low-index faces that aren't polar, each in its smallest cell. In rev-vdW-DF2's tests of this slab with Cl, CO and an adatom, a finer k-mesh than the energies' moved an energy of adsorption by up to 0.02 eV (0.7%), a wider cell (where the site was the same) by 0.006 eV (0.3%), and more held layers by 0.03 eV (1.1%), where the percentages are of those energies' mean size. Vibrations are taken on a rigid slab, so by the reduced mass the stretch of a bond to one of its N, other than H's, can be a quarter or more too low. The film is taken to be this form of the crystal, though it may grow in another, or be amorphous.", "method": "Plane-wave PAW DFT in our DFT code. rev-vdW-DF2 made the structures and vibrations, from starts that learned potentials proposed, and r²SCAN+rVV10, optB88-vdW and RPBE are single points on those structures. optB88-vdW is close kin to rev-vdW-DF2, so their agreement shows little, and RPBE has no dispersion, so it binds large fragments too weakly. A star marks what is adsorbed. Each fragment is alone in its cell on a clean face, where a film that grows is crowded and rough. Energies are electronic, with no zero-point energy unless they say so. The slab is Ta48N48, with its lowest 56 atoms held, in a cell of 1.12 nm² by 25 Å, with a dipole correction. Its k-mesh is 2×2 shifted for structures and 3×3 shifted for energies, which are extrapolated from a Gaussian smearing of 0.2 eV. Each energy had a search for lower electronic states. rev-vdW-DF2's also tested for a magnet, and the other methods have spin only where it found one. Wavenumbers are with the slab held still, so by the reduced mass the stretch of a bond to one of its atoms is too low, by up to about half where that atom is much the lighter. Reactants and products are each at their lowest found, and apart, from runs that aren't among those timed here. Atoms count as bonded within 1.22 times the sum of their covalent radii plus 0.1 Å, and hollows of different stacking aren't told apart.", "search": "The learned potential PET-MAD began 18 scans and 40 guesses with the bonds half made, and refined the lowest, which it also tried at 24 other places. Another learned potential climbed from 32 copies of the lowest tops. DFT tried 3 of the lowest paths, and a lower one may exist. Moves between sites and conformers are taken to be faster than the step. One calculator jumped between all these structures, which is the likely cause of any warning on its trajectory's energy.", "known_errors": ["Against 15 barriers of small molecules on Ru, Rh, Ir and NiAl, derived from measurements (three are those of functionals that match molecular beams, one of them RPBE), the mean absolute error was 0.41 eV (46% of the mean size) in rev-vdW-DF2, 0.50 (55%) in r²SCAN+rVV10, 0.35 (39%) in optB88-vdW and 0.16 (18%) in RPBE. On average rev-vdW-DF2 put the 7 from the gas 0.56 eV (77%) too low, the 5 splittings on the surface 0.29 eV (31%) too low and the 3 recombinations 0.28 eV (22%) too high. In rev-vdW-DF2, 29 differences between them of over 0.2 eV (0.87 on average) were 58% off, and 86% had the right sign. So rev-vdW-DF2 missed our pass mark (0.2 eV and 25%, with differences under 50% off and 85% right in sign). RPBE met it. Trends between faces are barely tested. No measured case had a halogen, a precursor or a large ligand, or was on Mo or a silicide.", "In all 26 whole reactions that were checked against tabulated enthalpies (of metal halides, carbonyls and RuO₄), all four methods put the way from the gaseous precursor to the film too far uphill, by a mean 1.6 to 1.9 eV a molecule (47% to 57% of the mean size). Their spread doesn't show this error, and how it's shared among the steps is unknown.", "A random 162 steps were searched again on PET-MAD alone, about three times as hard and from another seed. In rev-vdW-DF2 its top was over 0.1 eV lower (about 14% of a typical barrier) in 24, and that much higher in 11. Only 10 of the lower ones were converged saddles that lead to the products, and those were at most 0.5 eV lower.", "As a test of the program alone, VASP made r²SCAN+rVV10 single points on the same structures for 1099 steps of smaller fragments without spin. Its barriers differed from our DFT code's by a mean 0.004 eV (0.6% of their mean size), and by at most 0.03."], "outcome": "The top is a saddle that was converged on DFT's forces, with a negative curvature along its mode. DFT relaxations from its two sides gave the structures before and after it. Those could stop at 0.05 eV/Å, so either may be a shelf and no true minimum.", "top_above_the_reactants_eV": {"rev-vdW-DF2": 0.02, "r²SCAN+rVV10": -0.01, "optB88-vdW": 0.01, "RPBE": 0.1, "range": "0.11 eV, of values near zero (0.03 eV without RPBE)"}, "reaction_energy_eV": {"rev-vdW-DF2": -0.38, "r²SCAN+rVV10": -0.39, "optB88-vdW": -0.4, "RPBE": -0.39, "range": "0.02 eV, 5% of their mean size (0.02 eV without RPBE)", "signs": "agree"}, "rates": {"about": "By transition-state theory, at kT/h over the highest in free energy of the top and the two sides, with no tunnelling, diffusion or count of equivalent paths. Where two fragments meet, a constant is per site, and is to be multiplied by both coverages. The adsorbate's atoms vibrate harmonically on a rigid slab, with imaginary modes and those under 50 cm⁻¹ raised to that, which understates the entropy of what is loosely bound.", "°C": [200, 300, 400], "forward": {"rev-vdW-DF2_zero_point_change_to_the_top_eV": -0.01, "rev-vdW-DF2_prefactor_over_the_top_at_300_°C_per_s": "3.2e+12", "log10_rate_constant_per_s": {"rev-vdW-DF2": [12.4, 12.4, 12.4], "r²SCAN+rVV10": [12.7, 12.7, 12.7], "optB88-vdW": [12.4, 12.5, 12.5], "RPBE": [11.5, 11.7, 11.8], "range": [1.2, 1.0, 0.9], "range_without_RPBE": [0.3, 0.3, 0.3]}}, "backward": {"rev-vdW-DF2_zero_point_change_to_the_top_eV": -0.01, "rev-vdW-DF2_prefactor_over_the_top_at_300_°C_per_s": "1.9e+12", "log10_rate_constant_per_s": {"rev-vdW-DF2": [8.1, 8.8, 9.4], "r²SCAN+rVV10": [8.3, 9.0, 9.5], "optB88-vdW": [7.9, 8.7, 9.2], "RPBE": [7.1, 8.0, 8.6], "range": [1.2, 1.0, 0.9], "range_without_RPBE": [0.4, 0.3, 0.3]}}}, "in_rev-vdW-DF2": {"apart": {"TaBr2*": "Ta to 2 N and 4 Ta; Br to 1 Ta", "TaBr*": "Ta to 2 N and 4 Ta", "Br*": "Br to 2 Ta"}, "along_the_path": {"before": {"eV_against_the_top_on_the_structures_mesh": -0.01, "parting_Ta1–Br2_Å": 2.77, "bonded": "Ta to 2 N and 4 Ta; Br to 1 Ta"}, "top": {"eV_against_the_top_on_the_structures_mesh": 0.0, "parting_Ta1–Br2_Å": 3.02, "bonded": "Ta to 2 N and 4 Ta; Br to 1 Ta"}, "after": {"eV_against_the_top_on_the_structures_mesh": -0.42, "parting_Ta1–Br2_Å": 4.24, "bonded": "Ta to 2 N and 4 Ta; Br to 2 Ta"}}, "at_the_top": {"bonds_to_the_slab_Å": {"Ta1–N(s)": [1.99, 2.07], "Ta1–Ta(s)": [2.86, 2.89, 3.07, 3.38], "Br2–Ta(s)": [2.67]}, "own_bonds_Å": {"Ta1–Br2": 3.02, "Ta1–Br3": 2.46}, "bader_charge_e": 0.2, "bader_charges_e": {"Ta1": 1.34, "Br2": -0.58, "Br3": -0.56}, "work_function_eV": {"clean": 4.28, "with_it": 4.73}, "d_band_centre_of_the_bonded_atoms_when_clean_eV": 0.95, "largest_move_of_a_slab_atom_Å": 0.2, "wavenumbers_cm-1": "20i 22 50 61 93 140 147 156 257", "structure_Å": "Ta1 0.00 0.00 1.01; Br2 1.51 2.58 1.45; Br3 0.14 -0.42 3.43; Ta(s) -1.71 0.25 -1.28; Ta(s) 0.16 2.83 -0.84; Ta(s) 0.28 -2.43 -0.86; N(s) 0.38 0.78 -0.88; Ta(s) 2.46 0.10 -0.50; N(s) -1.23 -1.32 0.16"}}, "run_times": ["a search for a fragment's poses with the learned potential PET-MAD (99 atoms): 523 s on 16 vCPUs (Intel Xeon).", "a search for a step's saddles with the learned potential PET-MAD (99 atoms): 963 s on 16 vCPUs (Intel Xeon).", "rev-vdW-DF2 search for a saddle and its ends in our DFT code, with the learned potential PET-MAD choosing the steps, 2 runs (99 atoms): 864 to 4,118 s each on 16 vCPUs (Intel Xeon).", "rev-vdW-DF2 relaxation of a slab in our DFT code (96 atoms): 72 s on 16 vCPUs (AMD EPYC).", "rev-vdW-DF2 single point on a slab in our DFT code, with a search for lower electronic states, 3 runs (96 to 99 atoms): 51 to 1,028 s each on 16 vCPUs (AMD EPYC, Intel Xeon).", "r²SCAN+rVV10 single point on a slab in our DFT code, with a search for lower electronic states, 2 runs (96 to 99 atoms): 316 to 514 s each on 16 vCPUs (AMD EPYC, Intel Xeon).", "optB88-vdW single point on a slab in our DFT code, with a search for lower electronic states, 2 runs (96 to 99 atoms): 77 to 78 s each on 16 vCPUs (AMD EPYC).", "RPBE single point on a slab in our DFT code, with a search for lower electronic states, 2 runs (96 to 99 atoms): 83 to 153 s each on 16 vCPUs (Intel Xeon).", "searches for saddles and their ends with a learned potential, and not DFT (99 atoms): 19 s on one shared H100.", "rev-vdW-DF2 force constants of an adsorbate by finite differences in our DFT code (99 atoms): 506 s on 16 vCPUs (Intel Xeon)."]}